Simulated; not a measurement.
{"material": "Nb₃Sn on AlN(0001)", "family": "contacts to nitride semiconductors", "design": {"semiconductor": "AlN", "face": "(0001)", "contact": "Nb3Sn"}, "name": "Nb₃Sn on AlN(0001)", "semiconductor": "AlN", "semiconductor_face": "(0001)", "contact": "Nb3Sn", "contact_structure": "relaxed from COD 1523423", "contact_space_group": "Pm-3n", "spin": "none, so any magnetic order is left out", "terminating_element": null, "segregated_element": null, "method": "Periodic cells of alternating semiconductor and contact, each with two interfaces and its own orientation of the contact, which takes the strain. The learned potential PET-MAD chose each cell's endings and arrangement. Our DFT code then relaxed all but the semiconductor's middle in r²SCAN (PAW, 480 eV). A barrier joins r²SCAN's Fermi level to the bulk's HSE06 band edges through the electrostatic potential in that middle, with spin–orbit coupling in the valence edge. It is the named face's, and the interface energy is the mean of that face's and the opposite one's. The interface energy is against the bulk semiconductor and the strained contact, whose strain energy is the learned potential's, at the chemical potentials given, which are in the middle of any range that is left free, and against the pure element for any added atoms. That with no reservoir has each cell at the potentials that favour it least, of those that the two crystals allow. A relaxation has settled once its forces are under 0.12 eV/Å and the next step promises under 0.03 eV, or once they are under 0.35 eV/Å and two steps have gained under 0.03 eV.", "check_against_measurements": {"summary": "This method failed its comparison with measurements on such contacts. Against published electron barriers of 13 contacts on GaN and AlN, it was 1.16 eV off (root mean square), though studies of n-type and p-type layers differ by more than that among themselves. Within one study, the difference between two contacts was 1.00 eV off, which is worse than the 0.42 eV of predicting none. AlGaN₂, BN, most compounds and interface energies are unchecked. That comparison came before the search was made to favour stoichiometric faces, and a rerun of most of its cases was still worse than predicting none. The calculated gaps of GaN and AlN are 3.15 and 5.61 eV, against a measured 3.43 (Liu et al., MRS Proceedings) and 6.02 (Physical Review B 82, 075208, 2010). So these values are this method's, and aren't known to be a real contact's.", "properties": {}}, "notes": ["with one cell, the barrier is that of the arrangement found, and another search could give a different one", "on this polar face the barrier is rough, as the potential's slope in the semiconductor's middle is followed in a straight line to the face", "every interface is clean and at 0 K; the search lets the outer 3 to 4 Å of each crystal mix, which for a reactive metal can take up most or all of the contact, as that may be only 11 Å thick", "the search is short and can miss the lowest arrangement, and the barriers have no image lowering or band bending", "the k-mesh is shifted to leave out the zone's centre, so states at a band's very edge aren't sampled; a negative barrier means that the Fermi level lies in the band, and its size is rough", "VASP supplied the band edges' small steps from the k-mesh to the true extrema, and the spin–orbit shift", "in choosing the cells, any more or less N than a stoichiometric face has was priced at whichever end of the semiconductor's range of chemical potentials favours it least", "the search could add or remove outer atoms, so the element that meets the contact needn't be the one that usually ends this face"], "electron_barrier_eV": 2.43, "hole_barrier_eV": 3.18, "hse06_band_gap_eV": 5.61, "interface_energy_J_per_m2": 2.23, "interface_energy_with_no_reservoir_J_per_m2": 2.32, "values_are": "means over the cells", "cells_without_a_result": 0, "barrier_standard_error_eV": 0.27, "barrier_standard_error_is": "from the 0.27 eV by which such a contact's cells usually scatter", "chemical_potentials_against_the_elements_eV": {"Al": -1.63, "N": -1.63, "Nb": -0.17, "Sn": -0.51}, "cells": [{"contact_face": "(210)", "contact_strains_percent": [4.8, 1.4], "area_angstrom2": 66.8, "formula": "Al72N72Nb35Sn13", "electron_barrier_eV": 2.43, "hole_barrier_eV": 3.18, "interface_energy_J_per_m2": 2.23, "rough_electron_barrier_at_the_opposite_face_eV": 1.93, "k_mesh": [6, 2, 1], "largest_force_eV_per_angstrom": 0.066, "relaxation_settled": true, "thickest_mixed_layer_angstrom": 0.0, "contact_atoms": 48, "contact_atoms_over_3.6_angstrom_from_the_semiconductors": 32, "structure_from_the_learned_potential": {"lattice_angstrom": [[0.0, 5.38, 0.0], [-12.424, 0.0, 0.0], [-0.514, 1.715, 36.719]], "species": ["Nb", "Nb", "Sn", "Nb", "Nb", "Nb", "Sn", "Sn", "Nb", "Nb", "Nb", "Nb", "Nb", "Nb", "N", "N", "N", "N", "N", "N", "N", "N", "Al", "Al", "Al", "Al", "Al", "Al", "Al", "Al", "N", "N", "N", "N", "N", "N", "N", "N", "Al", "Al", "Al", "Al", "Al", "Al", "Al", "Al", "N", "N", "N", "N", "N", "N", "N", "N", "Al", "Al", "Al", "Al", "Al", "Al", "Al", "Al", "N", "N", "N", "N", "N", "N", "N", "N", "Al", "Al", "Al", "Al", "Al", "Al", "Al", "Al", "N", "N", "N", "N", "N", "N", "N", "N", "Al", "Al", "Al", "Al", "Al", "Al", "Al", "Al", "N", "N", "N", "N", "N", "N", "N", "N", "Al", "Al", "Al", "Al", "Al", "Al", "Al", "Al", "N", "N", "N", "N", "N", "N", "N", "N", "Al", "Al", "Al", "Al", "Al", "Al", "Al", "Al", "N", "N", "N", "N", "N", "N", "N", "N", "Al", "Al", "Al", "Al", "Al", "Al", "Al", "Al", "N", "N", "N", "N", "N", "N", "N", "N", "Al", "Al", "Al", "Al", "Al", "Al", "Al", "Al", "Sn", "Nb", "Nb", "Sn", "Sn", "Nb", "Nb", "Nb", "Sn", "Nb", "Nb", "Nb", "Nb", "Sn", "Nb", "Nb", "Sn", "Nb", "Nb", "Nb", "Nb", "Sn", "Nb", "Nb", "Sn", "Nb", "Nb", "Nb", "Nb", "Sn", "Nb", "Nb", "Sn", "Nb"], "cartesian_positions_angstrom": [[-6.262, 5.125, -14.535], [-6.291, 2.498, -14.534], [-0.143, 1.14, -14.58], [-9.614, 1.145, -14.436], [-3.207, 1.131, -14.433], [-11.351, 3.809, -13.82], [-3.817, 3.808, -13.419], [-7.657, 1.099, -12.48], [-8.99, 3.87, -12.32], [-1.338, 2.571, -12.33], [-1.47, 5.366, -12.233], [-11.033, 1.053, -12.045], [-4.684, 0.95, -11.997], [-6.241, 3.687, -11.862], [-9.39, 5.338, -10.395], [-0.042, 0.036, -10.358], [-3.058, 0.054, -10.358], [-10.858, 2.595, -10.336], [-4.722, 2.638, -10.307], [-6.116, 5.339, -10.248], [-7.752, 2.757, -10.25], [-1.551, 2.744, -10.231], [-10.936, 4.406, -9.762], [-9.302, 1.784, -9.689], [-3.096, 1.825, -9.673], [-4.55, 4.441, -9.646], [-7.802, 4.541, -9.631], [-0.017, 1.802, -9.64], [-1.552, 4.507, -9.609], [-6.234, 1.766, -9.603], [-10.885, 4.469, -7.85], [-9.311, 1.781, -7.812], [-3.11, 1.799, -7.792], [-4.63, 4.471, -7.779], [-7.772, 4.501, -7.777], [-0.003, 1.793, -7.776], [-1.553, 4.496, -7.76], [-6.219, 1.786, -7.754], [-10.868, 2.689, -7.185], [-9.34, 5.375, -7.179], [-7.775, 2.691, -7.166], [-12.411, 5.378, -7.165], [-6.202, 5.369, -7.159], [-1.556, 2.691, -7.158], [-4.656, 2.684, -7.152], [-3.101, 0.012, -7.145], [-9.326, -0.002, -5.294], [-10.868, 2.692, -5.297], [-6.209, 5.374, -5.281], [-7.77, 2.689, -5.286], [-3.105, 5.383, -5.272], [-4.658, 2.688, -5.276], [0.006, -0.002, -5.284], [-1.554, 2.69, -5.28], [-10.871, 4.48, -4.668], [0.003, 1.794, -4.673], [-7.769, 4.483, -4.673], [-9.321, 1.791, -4.672], [-4.658, 4.482, -4.664], [-6.214, 1.791, -4.671], [-1.55, 4.484, -4.668], [-3.106, 1.795, -4.662], [-10.871, 4.483, -2.781], [0.0, 1.793, -2.781], [-7.765, 4.483, -2.781], [-9.318, 1.793, -2.781], [-4.659, 4.483, -2.781], [-6.212, 1.793, -2.781], [-1.553, 4.483, -2.781], [-3.106, 1.793, -2.781], [-9.318, 0.0, -2.193], [-10.871, 2.69, -2.193], [-6.212, 5.38, -2.193], [-7.765, 2.69, -2.193], [-3.106, 5.38, -2.193], [-4.659, 2.69, -2.193], [0.0, 0.0, -2.193], [-1.553, 2.69, -2.193], [-9.318, 0.0, -0.294], [-10.871, 2.69, -0.294], [-6.212, 5.38, -0.294], [-7.765, 2.69, -0.294], [-3.106, 5.38, -0.294], [-4.659, 2.69, -0.294], [0.0, 0.0, -0.294], [-1.553, 2.69, -0.294], [-10.871, 4.483, 0.294], [0.0, 1.793, 0.294], [-7.765, 4.483, 0.294], [-9.318, 1.793, 0.294], [-4.659, 4.483, 0.294], [-6.212, 1.793, 0.294], [-1.553, 4.483, 0.294], [-3.106, 1.793, 0.294], [-10.871, 4.483, 2.193], [0.0, 1.793, 2.193], [-7.765, 4.483, 2.193], [-9.318, 1.793, 2.193], [-4.659, 4.483, 2.193], [-6.212, 1.793, 2.193], [-1.553, 4.483, 2.193], [-3.106, 1.793, 2.193], [-9.318, 0.0, 2.781], [-10.871, 2.69, 2.781], [-6.212, 5.38, 2.781], [-7.765, 2.69, 2.781], [-3.106, 5.38, 2.781], [-4.659, 2.69, 2.781], [0.0, 0.0, 2.781], [-1.553, 2.69, 2.781], [-9.323, 0.008, 4.7], [-10.864, 2.696, 4.701], [-6.222, 5.376, 4.69], [-7.78, 2.692, 4.696], [-3.101, 5.374, 4.691], [-4.663, 2.687, 4.679], [0.014, 0.001, 4.693], [-1.542, 2.687, 4.681], [-10.863, 4.484, 5.289], [0.011, 1.794, 5.267], [-7.78, 4.484, 5.27], [-9.326, 1.793, 5.295], [-4.665, 4.48, 5.241], [-6.223, 1.796, 5.244], [-1.534, 4.479, 5.25], [-3.1, 1.799, 5.232], [-3.1, 1.804, 7.133], [-6.224, 1.8, 7.147], [-1.521, 4.479, 7.159], [-4.667, 4.477, 7.154], [-12.414, 1.797, 7.181], [-7.788, 4.487, 7.193], [-10.853, 4.482, 7.228], [-9.329, 1.792, 7.244], [-3.09, 5.382, 7.641], [-6.226, 0.012, 7.692], [-4.663, 2.672, 7.685], [-1.547, 2.683, 7.724], [-12.406, 0.015, 7.759], [-7.759, 2.695, 7.759], [-10.892, 2.694, 7.806], [-9.317, 0.002, 7.815], [-3.087, 5.373, 9.527], [-6.209, 0.012, 9.598], [-4.662, 2.654, 9.624], [-1.571, 2.685, 9.65], [-12.414, 0.022, 9.678], [-7.734, 2.703, 9.686], [-10.928, 2.7, 9.766], [-9.3, 0.019, 9.824], [-4.649, 4.46, 10.036], [-1.554, 4.5, 10.123], [-3.1, 1.761, 10.219], [-9.327, 1.874, 10.288], [-7.686, 4.494, 10.297], [-6.19, 1.761, 10.311], [-10.916, 4.497, 10.372], [-0.082, 1.774, 10.427], [-4.197, 0.304, 12.338], [-9.293, 0.13, 12.424], [-10.863, 2.727, 12.688], [-7.904, 2.846, 12.858], [-1.451, 4.142, 12.941], [-4.893, 2.968, 12.993], [-1.672, 1.474, 13.155], [-6.854, 0.173, 13.54], [-11.566, 0.177, 14.084], [-4.367, 0.228, 15.026], [-12.283, 2.823, 15.13], [-9.224, 4.207, 15.188], [-9.22, 1.512, 15.222], [-3.055, 2.89, 15.357], [-6.122, 2.884, 15.235], [-1.699, 0.2, 15.715], [-6.861, 0.177, 16.501], [-11.724, 0.185, 16.999], [-7.47, 2.867, 17.601], [-4.336, 4.229, 17.63], [-4.322, 1.5, 17.626], [-10.5, 2.869, 17.562], [-1.103, 2.845, 17.565], [-9.291, 0.176, 18.196], [-1.803, 0.164, 18.702], [-6.873, 0.164, 19.425], [-2.511, 2.862, 19.864], [-11.765, 4.226, 19.911], [-11.759, 1.502, 19.914], [-5.58, 2.851, 19.904], [-8.696, 2.859, 19.962], [-4.323, 0.165, 20.415], [-9.362, 0.167, 21.23], [-1.864, 0.203, 21.656]]}, "structure_relaxed_in_r2scan": {"lattice_angstrom": [[0.0, 5.38, 0.0], [-12.424, 0.0, 0.0], [-0.57, 1.646, 36.727]], "species": ["Nb", "Nb", "Sn", "Nb", "Nb", "Nb", "Sn", "Sn", "Nb", "Nb", "Nb", "Nb", "Nb", "Nb", "N", "N", "N", "N", "N", "N", "N", "N", "Al", "Al", "Al", "Al", "Al", "Al", "Al", "Al", "N", "N", "N", "N", "N", "N", "N", "N", "Al", "Al", "Al", "Al", "Al", "Al", "Al", "Al", "N", "N", "N", "N", "N", "N", "N", "N", "Al", "Al", "Al", "Al", "Al", "Al", "Al", "Al", "N", "N", "N", "N", "N", "N", "N", "N", "Al", "Al", "Al", "Al", "Al", "Al", "Al", "Al", "N", "N", "N", "N", "N", "N", "N", "N", "Al", "Al", "Al", "Al", "Al", "Al", "Al", "Al", "N", "N", "N", "N", "N", "N", "N", "N", "Al", "Al", "Al", "Al", "Al", "Al", "Al", "Al", "N", "N", "N", "N", "N", "N", "N", "N", "Al", "Al", "Al", "Al", "Al", "Al", "Al", "Al", "N", "N", "N", "N", "N", "N", "N", "N", "Al", "Al", "Al", "Al", "Al", "Al", "Al", "Al", "N", "N", "N", "N", "N", "N", "N", "N", "Al", "Al", "Al", "Al", "Al", "Al", "Al", "Al", "Sn", "Nb", "Nb", "Sn", "Sn", "Nb", "Nb", "Nb", "Sn", "Nb", "Nb", "Nb", "Nb", "Sn", "Nb", "Nb", "Sn", "Nb", "Nb", "Nb", "Nb", "Sn", "Nb", "Nb", "Sn", "Nb", "Nb", "Nb", "Nb", "Sn", "Nb", "Nb", "Sn", "Nb"], "cartesian_positions_angstrom": [[-6.227, 5.172, -14.564], [-6.273, 2.562, -14.577], [-0.165, 1.211, -14.567], [-9.638, 1.199, -14.424], [-3.204, 1.193, -14.44], [-11.332, 3.883, -13.84], [-3.822, 3.87, -13.432], [-7.622, 1.139, -12.559], [-9.024, 3.966, -12.29], [-1.371, 2.603, -12.316], [-1.452, 5.428, -12.208], [-11.05, 1.105, -12.072], [-4.688, 0.935, -11.964], [-6.232, 3.723, -11.839], [-9.38, 5.338, -10.347], [-0.039, 0.039, -10.309], [-3.068, 0.054, -10.318], [-10.856, 2.61, -10.272], [-4.723, 2.648, -10.266], [-6.119, 5.344, -10.203], [-7.756, 2.757, -10.211], [-1.558, 2.739, -10.185], [-10.932, 4.42, -9.76], [-9.301, 1.782, -9.697], [-3.101, 1.825, -9.666], [-4.556, 4.443, -9.648], [-7.794, 4.538, -9.633], [-0.017, 1.807, -9.637], [-1.553, 4.507, -9.611], [-6.24, 1.773, -9.613], [-10.883, 4.475, -7.815], [-9.31, 1.779, -7.785], [-3.112, 1.797, -7.759], [-4.631, 4.472, -7.753], [-7.77, 4.499, -7.75], [-0.005, 1.793, -7.745], [-1.554, 4.498, -7.735], [-6.218, 1.786, -7.734], [-10.866, 2.69, -7.197], [-9.339, 5.376, -7.181], [-7.775, 2.689, -7.176], [-12.411, 5.379, -7.17], [-6.202, 5.37, -7.167], [-1.556, 2.693, -7.165], [-4.658, 2.684, -7.158], [-3.102, 0.012, -7.149], [-9.325, -0.002, -5.279], [-10.867, 2.691, -5.287], [-6.209, 5.374, -5.27], [-7.769, 2.69, -5.275], [-3.105, 5.383, -5.259], [-4.66, 2.688, -5.264], [0.005, -0.001, -5.271], [-1.554, 2.691, -5.268], [-10.87, 4.479, -4.679], [0.004, 1.794, -4.685], [-7.768, 4.483, -4.683], [-9.321, 1.792, -4.683], [-4.658, 4.482, -4.674], [-6.215, 1.791, -4.681], [-1.549, 4.484, -4.678], [-3.105, 1.796, -4.673], [-10.871, 4.483, -2.781], [0.0, 1.793, -2.781], [-7.765, 4.483, -2.781], [-9.318, 1.793, -2.781], [-4.659, 4.483, -2.781], [-6.212, 1.793, -2.781], [-1.553, 4.483, -2.781], [-3.106, 1.793, -2.781], [-9.318, 0.0, -2.193], [-10.871, 2.69, -2.193], [-6.212, 5.38, -2.193], [-7.765, 2.69, -2.193], [-3.106, 5.38, -2.193], [-4.659, 2.69, -2.193], [0.0, 0.0, -2.193], [-1.553, 2.69, -2.193], [-9.318, 0.0, -0.294], [-10.871, 2.69, -0.294], [-6.212, 5.38, -0.294], [-7.765, 2.69, -0.294], [-3.106, 5.38, -0.294], [-4.659, 2.69, -0.294], [0.0, 0.0, -0.294], [-1.553, 2.69, -0.294], [-10.871, 4.483, 0.294], [0.0, 1.793, 0.294], [-7.765, 4.483, 0.294], [-9.318, 1.793, 0.294], [-4.659, 4.483, 0.294], [-6.212, 1.793, 0.294], [-1.553, 4.483, 0.294], [-3.106, 1.793, 0.294], [-10.871, 4.483, 2.193], [0.0, 1.793, 2.193], [-7.765, 4.483, 2.193], [-9.318, 1.793, 2.193], [-4.659, 4.483, 2.193], [-6.212, 1.793, 2.193], [-1.553, 4.483, 2.193], [-3.106, 1.793, 2.193], [-9.318, 0.0, 2.781], [-10.871, 2.69, 2.781], [-6.212, 5.38, 2.781], [-7.765, 2.69, 2.781], [-3.106, 5.38, 2.781], [-4.659, 2.69, 2.781], [0.0, 0.0, 2.781], [-1.553, 2.69, 2.781], [-9.319, 0.008, 4.686], [-10.862, 2.696, 4.692], [-6.222, 5.379, 4.68], [-7.776, 2.694, 4.685], [-3.1, 5.377, 4.678], [-4.662, 2.689, 4.671], [0.015, 0.001, 4.679], [-1.543, 2.689, 4.669], [-10.859, 4.487, 5.298], [0.01, 1.794, 5.274], [-7.78, 4.486, 5.287], [-9.32, 1.791, 5.305], [-4.664, 4.485, 5.252], [-6.224, 1.797, 5.258], [-1.533, 4.481, 5.258], [-3.098, 1.8, 5.245], [-3.096, 1.806, 7.131], [-6.227, 1.802, 7.148], [-1.522, 4.48, 7.149], [-4.666, 4.487, 7.147], [-12.416, 1.793, 7.168], [-7.786, 4.488, 7.194], [-10.85, 4.49, 7.213], [-9.32, 1.786, 7.227], [-3.085, 5.384, 7.673], [-6.227, 0.014, 7.732], [-4.663, 2.678, 7.703], [-1.54, 2.688, 7.754], [-12.406, 0.013, 7.786], [-7.762, 2.698, 7.8], [-10.885, 2.691, 7.804], [-9.314, 0.003, 7.863], [-3.076, 5.379, 9.54], [-6.206, 0.012, 9.614], [-4.661, 2.664, 9.596], [-1.56, 2.699, 9.657], [-12.414, 0.012, 9.685], [-7.744, 2.708, 9.703], [-10.917, 2.692, 9.698], [-9.304, 0.016, 9.847], [-4.641, 4.459, 10.071], [-1.552, 4.508, 10.178], [-3.104, 1.782, 10.217], [-9.342, 1.888, 10.34], [-7.678, 4.494, 10.36], [-6.195, 1.777, 10.328], [-10.923, 4.459, 10.379], [-0.045, 1.778, 10.447], [-4.291, 0.341, 12.335], [-9.372, 0.082, 12.449], [-10.902, 2.68, 12.852], [-7.926, 2.823, 12.971], [-1.702, 4.122, 12.978], [-4.808, 2.994, 12.992], [-1.681, 1.452, 13.2], [-6.897, 0.132, 13.579], [-11.607, 0.125, 14.187], [-4.353, 0.124, 15.007], [-12.358, 2.794, 15.189], [-9.204, 4.175, 15.275], [-9.232, 1.486, 15.272], [-3.103, 2.782, 15.414], [-6.132, 2.838, 15.289], [-1.727, 0.138, 15.786], [-6.845, 0.153, 16.529], [-11.758, 0.165, 17.086], [-7.523, 2.848, 17.628], [-4.325, 4.188, 17.648], [-4.322, 1.453, 17.686], [-10.533, 2.83, 17.599], [-1.119, 2.811, 17.617], [-9.324, 0.128, 18.19], [-1.834, 0.142, 18.755], [-6.898, 0.142, 19.472], [-2.567, 2.84, 19.875], [-11.808, 4.188, 19.914], [-11.809, 1.491, 19.954], [-5.611, 2.84, 19.904], [-8.728, 2.838, 19.988], [-4.371, 0.153, 20.402], [-9.414, 0.156, 21.226], [-1.919, 0.187, 21.694]]}}], "notes_on_the_results": {"notes": ["the search could add or remove atoms at the chemical potentials given, as if from a reservoir, and the interface energy includes what that gained; had the two crystals been their only source, with pure elements left over, the same cells would give 2.32 J/m², or less if those elements reacted in turn"]}, "run_times": ["structure search with the learned potential PET-MAD (192 atoms): 701 s on 16 vCPUs (AMD EPYC).", "r²SCAN relaxation in our DFT code (192 atoms): 538 s on 16 vCPUs (Intel Xeon).", "r²SCAN single point in our DFT code (192 atoms): 437 s on 16 vCPUs (AMD EPYC)."]}